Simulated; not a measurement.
{"formula": "Ba2YMoO6", "space_group": "P2_1/c", "property": "electric field gradients and quadrupole couplings", "method": {"name": "r²SCAN+U (U = 2.7 eV on Mo)", "program": "dft", "known_error": "In our tests on 74 crystals, none a known magnet or with a U, 83 quadrupole couplings lay typically 10% from the measured ones, but small ones can be far off, and in four salts with nearly degenerate d orbitals Fe's Mössbauer splittings were mostly 1.6 to 3 times too large."}, "notes": ["The gradients are for atoms at rest. Vzz is the tensor's principal value of largest size. A coupling is the size of eQVzz/h, for the isotope's tabulated quadrupole moment Q (Stone, IAEA, INDC(NDS)-0833, 2021). A site's number counts its element's sites in the structure's order.", "The gradients are those of the magnetic state, whose order, uneven filling of the orbitals or slight distortion can give a site a gradient or an asymmetry that the structure's symmetry forbids. Where it makes a site's atoms differ, the largest is given. An NQR line leaves out the hyperfine field of that order, which would split it.", "The remaining notes are on the crystal's structure and ground state.", "The crystal's structure is within 0.1 Å of space group C2/m.", "The gap in r²SCAN+U may be too narrow, but a U on Mo or W can also open a gap in a crystal that is really a metal.", "r²SCAN+U can choose the wrong magnetic order, or give one to a crystal that really has none.", "A U can give moments to a compound with one d electron that really has none, as it does the metal SrVO₃, and VO₂, whose ions really pair.", "With a U, an order of the d orbitals can distort a crystal far more than it really does."], "caution": "The crystal's structure or ground state is in some doubt; see the notes after the results.", "structure": {"cell": {"a": 5.938, "b": 5.929, "c": 10.334, "beta": 125.05}, "sites": [["Ba", "4e", 0.2504, 0.0001, 0.7501], ["Y", "2a", 0, 0, 0], ["Mo", "2d", 0.5, 0, 0.5], ["O", "4e", 0.2522, 0.7384, 0.9903], ["O", "4e", 0.2624, 0.229, 0.4913], ["O", "4e", 0.2811, 0.0006, 0.2626]], "relaxed_in": "r²SCAN+U (U = 2.7 eV on Mo)", "starting_structure": "a calculated one from the Alexandria database"}, "values": {"sites": {"Ba": {"Vzz_1e21_V_per_m2": 2.34, "asymmetry": 0.22, "isotope": "137Ba", "quadrupole_coupling_size_MHz": 13.4, "highest_NQR_line_MHz": 6.74}, "Y": {"Vzz_1e21_V_per_m2": 5.58, "asymmetry": 0.44}, "Mo": {"Vzz_1e21_V_per_m2": 8.48, "asymmetry": 0.09, "isotope": "95Mo", "quadrupole_coupling_size_MHz": 4.51, "highest_NQR_line_MHz": 1.35}, "O1": {"Vzz_1e21_V_per_m2": -2.09, "asymmetry": 0.11, "Vzz_axis": "at 87° to its shortest bond (to Mo)", "isotope": "17O", "quadrupole_coupling_size_MHz": 1.3, "highest_NQR_line_MHz": 0.388}, "O2": {"Vzz_1e21_V_per_m2": -0.26, "asymmetry": 0.24, "Vzz_axis": "towards a neighbouring Mo", "isotope": "17O", "quadrupole_coupling_size_MHz": 0.159, "highest_NQR_line_MHz": 0.047}, "O3": {"Vzz_1e21_V_per_m2": -1.81, "asymmetry": 0.67, "Vzz_axis": "at 88° to its shortest bond (to Mo)", "isotope": "17O", "quadrupole_coupling_size_MHz": 1.12, "highest_NQR_line_MHz": 0.313}}}, "ground_state": {"method": "r²SCAN+U", "program": "dft", "energy_above_hull_meV_per_atom": 0, "magnetic_order": "ferromagnetic", "kind_of_order_is_decided_in_this_method": false}, "notes_on_the_results": {"notes": ["By Löwdin's projections, O1's p orbital along the axis of Vzz holds 1.70 electrons, and the two across it 1.64 each on average; O2's p orbital along the axis of Vzz holds 1.64 electrons, and the two across it 1.65 each on average; O3's p orbital along the axis of Vzz holds 1.70 electrons, and the two across it 1.64 each on average. These counts move charge from anions to cations, so they compare only between sites with like neighbours, and to about 0.03 electron. In our tests an imbalance of under 0.2 electron followed the gradient poorly.", "The remaining notes are on the crystal's structure and ground state.", "The starting structure has space group C2/m with 10 atoms in the primitive cell.", "The magnetic order is undecided, since an order that lay near or below parallel spins in rougher runs has no final run on this structure.", "The electrons with a U may settle in several states, and this is the lowest that a search found in this cell.", "The search for the ground state also went on from the structure and moments of another calculation of this crystal, which had ended lower than its usual starts, and whose times aren't counted here. That calculation began from its own structure, in space group P2_1/c, which may have been a measured one."]}, "run_times": {"this_property": ["r²SCAN+U single point with electric field gradients (20 atoms, 140 k-points, spin-polarised): 44 s on 16 vCPUs (Intel Xeon).", "r²SCAN+U single point (20 atoms, 140 k-points, spin-polarised): 49 s on 16 vCPUs (Intel Xeon).", "Together these used 25 vCPU-minutes."]}}